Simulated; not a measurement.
{"formula": "C12H26Br2N2O2", "space_group": "P-1", "property": "effective masses", "method": {"name": "r²SCAN+rVV10 without spin–orbit coupling or phonons, as the bare bands' conductivity masses, averaged over each edge's carriers at 300 K", "program": "The DFT code and BoltzTraP2 26.3.1"}, "notes": ["A carrier's mass is the harmonic mean over directions.", "The distance to the next band is the least at one k-point, among the states within 0.1 eV of the edge.", "Coordinates of k are in the reciprocal axes of the conventional cell.", "The remaining notes are on the crystal's structure and ground state.", "In a crystal of molecules, the gap in r²SCAN+rVV10 was typically 35 to 45% narrower than by G₀W₀ in our tests."], "caution": "Some of these results are doubtful; see the notes after them.", "structure": {"cell": {"a": 5.937, "b": 7.132, "c": 10.068, "alpha": 105.3, "beta": 96.67, "gamma": 108.89}, "sites": [["C", "2i", 0.0139, 0.0318, 0.4344], ["C", "2i", 0.1356, 0.9102, 0.8438], ["C", "2i", 0.1158, 0.7599, 0.7004], ["C", "2i", 0.1815, 0.7924, 0.9462], ["C", "2i", 0.2935, 0.6375, 0.8702], ["C", "2i", 0.3118, 0.6718, 0.727], ["H", "2i", 0.0333, 0.1051, 0.6586], ["H", "2i", -0.0097, 0.2942, 0.0314], ["H", "2i", 0.0624, 0.3681, 0.3378], ["H", "2i", 0.027, 0.0512, 0.1491], ["H", "2i", 0.141, 0.7489, 0.4944], ["H", "2i", 0.1719, 0.4762, 0.8507], ["H", "2i", 0.1999, 0.1373, 0.4448], ["H", "2i", 0.2909, 0.0564, 0.8641], ["H", "2i", 0.2996, 0.9, 0.0471], ["H", "2i", 0.3318, 0.9722, 0.6163], ["H", "2i", 0.3951, 0.4347, 0.6337], ["H", "2i", 0.4705, 0.6588, 0.93], ["H", "2i", 0.4907, 0.7922, 0.7361], ["O", "2i", 0.2699, 0.4909, 0.612], ["N", "2i", 0.1545, 0.8595, 0.588], ["Br", "2i", 0.3594, 0.7216, 0.2933]], "relaxed_in": "r²SCAN+rVV10", "starting_structure": "a measured one from the Crystallography Open Database"}, "values": {"electron_mass_mₑ": 1.4, "electron_masses_by_direction_mₑ": {"at 12° from [1−10]": 0.8, "at 2° from [110]": 1.1, "normal to the ab plane": 25}, "electron_density_of_states_mass_mₑ": 2.0, "effective_density_of_conduction_states_at_300_K_per_cm3": 7.1e+19, "conduction_bottom_at": "zone-boundary point k = (0.5, 0, −0.5)", "distance_to_the_next_conduction_band_eV": 0.41, "hole_mass_mₑ": 4.5, "hole_masses_by_direction_mₑ": {"at 5° from [110]": 1.9, "at 7° from [1−10]": 11, "at 3° from the normal to the ab plane": 24}, "hole_density_of_states_mass_mₑ": 7.1, "effective_density_of_valence_states_at_300_K_per_cm3": 4.8e+20, "valence_top_at": "zone-boundary point k = (0.5, 0, −0.5)", "distance_to_the_next_valence_band_eV": 0.01}, "ground_state": {"method": "r²SCAN+rVV10", "program": "dft", "energy_above_hull_meV_per_atom": 114, "magnetic_order": "none"}, "notes_on_the_results": {"on_the_method": {"known_error": "We have no test on crystals of molecules or on bands as narrow as its holes', whose masses depend strongly on the functional, and whose real carriers often hop as small polarons."}}, "run_times": {"this_property": ["r²SCAN+rVV10 single point with band energies, 5 runs (44 atoms, 24 k-points): from 9 s (bands at 86 k-points) to 26 s (bands at 320 k-points) on 16 vCPUs (AMD EPYC), summing to 87 s.", "BoltzTraP2, band interpolation and Boltzmann transport (44 atoms, 8 bands, 604 irreducible k-points): 11 s on 4 vCPUs (AMD EPYC).", "Together these used 24 vCPU-minutes."]}}